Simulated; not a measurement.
{"series": "Exchange of X in SiMe2X2 with H2O, in the gas", "what_changes": "the ligand X", "about": "These values are gathered from the members' own records, and the series may have further members that aren't given here. A pair of members is compared in the methods that have both. The methods disagree on it if two put it in opposite orders, each by more than any stated margin, and it's otherwise too close to tell if one is within that margin. Signs are counted likewise. A percentage is null where the mean size is within the margin. Agreement between methods doesn't show that they're right.", "quantities": [{"quantity": "the reaction's enthalpy at 298 K, in kJ/mol", "methods_and_checks": ["Single points, in Gaussian bases, on PBE0-D3(BJ) structures, with shared vibrational and spin–orbit terms. CCSD(T) is in a triple-zeta basis, with MP2's correction to quadruple zeta. A member may never have been made. The check that follows covers only the members that are marked as within it. On 30 measured exchange enthalpies (nearly all the mean, per ligand, of replacing all of a centre's halides, methyls or hydrides with HF or water), ωB97M-V is off by a mean of 5 kJ/mol (11%), and passes the marks that were set beforehand."], "members": [{"member": "SiH2Me2 (X = H)", "note": "It's within the check.", "ωB97M-V": -86.9, "PBE0-D3(BJ)": -78.7, "r²SCAN-D4": -91.0, "ωB97M(2)": -85.8, "CCSD(T)": -87.2}, {"member": "SiMe2Cl2 (X = Cl)", "note": "It's within the check.", "ωB97M-V": -4.5, "PBE0-D3(BJ)": 1.2, "r²SCAN-D4": -5.0, "ωB97M(2)": -5.0, "CCSD(T)": -6.6}, {"member": "SiMe2(NMe2)2 (X = NMe2, dimethylamido)", "ωB97M-V": -42.3, "PBE0-D3(BJ)": -39.4, "r²SCAN-D4": -46.3, "ωB97M(2)": -42.6, "CCSD(T)": -42.0}, {"member": "SiMe2(OMe)2 (X = OMe, methoxo)", "ωB97M-V": 4.6, "PBE0-D3(BJ)": 3.6, "r²SCAN-D4": 3.5, "ωB97M(2)": 4.8, "CCSD(T)": 5.8}], "agreement": {"margin": 4.0, "all methods": {"on_each_member's_sign": {"agree": 2, "disagree": 0, "too_close_to_tell": 2}, "on_each_pair's_order": {"agree": 5, "disagree": 0, "too_close_to_tell": 1}}, "PBE0-D3(BJ) against ωB97M-V": {"on_each_member's_sign": {"agree": 2, "disagree": 0, "too_close_to_tell": 2}, "on_each_pair's_order": {"agree": 5, "disagree": 0, "too_close_to_tell": 1}, "mean_difference": 3.95, "mean_absolute_difference_as_percent_of_the_mean_size": 12.9, "mean_absolute_difference_in_changes_between_members_as_percent_of_their_mean_size": 9.7}, "r²SCAN-D4 against ωB97M-V": {"on_each_member's_sign": {"agree": 3, "disagree": 0, "too_close_to_tell": 1}, "on_each_pair's_order": {"agree": 6, "disagree": 0}, "mean_difference": -2.42, "mean_absolute_difference_as_percent_of_the_mean_size": 7.0, "mean_absolute_difference_in_changes_between_members_as_percent_of_their_mean_size": 4.4}, "ωB97M(2) against ωB97M-V": {"on_each_member's_sign": {"agree": 4, "disagree": 0}, "on_each_pair's_order": {"agree": 6, "disagree": 0}, "mean_difference": 0.125, "mean_absolute_difference_as_percent_of_the_mean_size": 1.5, "mean_absolute_difference_in_changes_between_members_as_percent_of_their_mean_size": 1.7}, "CCSD(T) against ωB97M-V": {"on_each_member's_sign": {"agree": 4, "disagree": 0}, "on_each_pair's_order": {"agree": 6, "disagree": 0}, "mean_difference": -0.225, "mean_absolute_difference_as_percent_of_the_mean_size": 2.8, "mean_absolute_difference_in_changes_between_members_as_percent_of_their_mean_size": 3.4}}}, {"quantity": "the saddle point's enthalpy over the separate reactants at 298 K, in kJ/mol", "methods_and_checks": ["Single points, in Gaussian bases, on PBE0-D3(BJ) structures, with shared vibrational and spin–orbit terms. CCSD(T) is in a triple-zeta basis, with MP2's correction to quadruple zeta. A member may never have been made. The check that follows covers only the members that are marked as within it. A check on 9 measured activation energies (of β-hydride elimination from alkyls of B, Al and Ga, and of the decay of SiH4, Si2H6 and GeH4) missed its marks, as only 5 gave a saddle in PBE0. With ωB97M-V added for such saddles, 9 of the same cases give one, and ωB97M-V is off by a mean of 10 kJ/mol (6.3%), and most on Si2H6, whose saddle lies under its products. Its changes between like molecules are 83% off, and too few are clear for a verdict. Any complex of the two reactants isn't calculated here. Where a Lewis acid meets a base such as NH3 or H2O, the barrier from their complex can be higher by 100 kJ/mol or more."], "members": [{"member": "SiH2Me2 (X = H)", "ωB97M-V": 146.3, "PBE0-D3(BJ)": 138.4, "r²SCAN-D4": 132.8, "ωB97M(2)": 153.7, "CCSD(T)": 156.8}, {"member": "SiMe2Cl2 (X = Cl)", "ωB97M-V": 61.9, "PBE0-D3(BJ)": 60.6, "r²SCAN-D4": 57.5, "ωB97M(2)": 68.4, "CCSD(T)": 71.6}, {"member": "SiMe2(NMe2)2 (X = NMe2, dimethylamido)", "ωB97M-V": 82.5, "PBE0-D3(BJ)": 80.4, "r²SCAN-D4": 74.8, "ωB97M(2)": 84.4, "CCSD(T)": 86.0}, {"member": "SiMe2(OMe)2 (X = OMe, methoxo)", "ωB97M-V": 102.6, "PBE0-D3(BJ)": 99.6, "r²SCAN-D4": 95.3, "ωB97M(2)": 106.9, "CCSD(T)": 109.0}], "agreement": {"margin": 4.0, "all methods": {"on_each_member's_sign": {"agree": 4, "disagree": 0}, "on_each_pair's_order": {"agree": 6, "disagree": 0}}, "PBE0-D3(BJ) against ωB97M-V": {"on_each_member's_sign": {"agree": 4, "disagree": 0}, "on_each_pair's_order": {"agree": 6, "disagree": 0}, "mean_difference": -3.57, "mean_absolute_difference_as_percent_of_the_mean_size": 3.6, "mean_absolute_difference_in_changes_between_members_as_percent_of_their_mean_size": 7.6}, "r²SCAN-D4 against ωB97M-V": {"on_each_member's_sign": {"agree": 4, "disagree": 0}, "on_each_pair's_order": {"agree": 6, "disagree": 0}, "mean_difference": -8.22, "mean_absolute_difference_as_percent_of_the_mean_size": 8.4, "mean_absolute_difference_in_changes_between_members_as_percent_of_their_mean_size": 10.1}, "ωB97M(2) against ωB97M-V": {"on_each_member's_sign": {"agree": 4, "disagree": 0}, "on_each_pair's_order": {"agree": 6, "disagree": 0}, "mean_difference": 5.03, "mean_absolute_difference_as_percent_of_the_mean_size": 5.1, "mean_absolute_difference_in_changes_between_members_as_percent_of_their_mean_size": 6.8}, "CCSD(T) against ωB97M-V": {"on_each_member's_sign": {"agree": 4, "disagree": 0}, "on_each_pair's_order": {"agree": 6, "disagree": 0}, "mean_difference": 7.53, "mean_absolute_difference_as_percent_of_the_mean_size": 7.7, "mean_absolute_difference_in_changes_between_members_as_percent_of_their_mean_size": 8.9}}}]}